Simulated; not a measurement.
{"formula": "GeO2", "space_group": "P4_2/mnm", "property": "a dopant's or impurity's charge states, levels and formation energy", "of": {"defect": "Na on Ge's site"}, "series": ["Guests on Ge's site in GeO2 (P4_2/mnm)", "Na on Ge's site in different crystals"], "results": {"r²SCAN": {"method": {"name": "r²SCAN supercell at one k-point, searched from several starting structures in PBEsol, corrected for its size, and set against HSE06's band edges, with the energies of the states that are stable or nearly so from a larger supercell of 234 atoms", "program": "VASP 6.6.1 for the supercells and the alignment of the band edges, and our DFT code for the host's permittivities, gap in HSE06 and competing phases, with our own scripts for the search, the relaxations and the size correction", "known_error": "As it's run here, against 16 measured levels of s and p elements on a site (12 in Si or Ge), this method was 0.09 eV off on average, or 7% of the gap (34% at worst), where guessing mid-gap is 31% off. That passed our mark. It gave no value for 2 more. The tests of the method as it's run here weren't blind: the calculation, and our rules for which values count, were refined after results on those cases had been seen, though nothing was fitted to them. Localised holes have come out as much as 0.8 eV too deep, which for Zn in Ga₂O₃ was 108% of the measured depth. Formation energies were checked only for 8 interstitial 3d metals in Si, and were 0.43 eV (16%) from measured ones on average, and mostly too low.", "formation_energies": "They are VASP's, all lowered by 0.24 eV, which is our DFT code's difference from it on single points at a charge of −3, each with its own elements. That is because VASP's PAW files here are lighter."}, "values": {"host_band_gap_in_HSE06_eV": 3.76, "stable_charges": [-1, -2, -3], "further_charges_may_be_stable": true, "transition_levels": [{"charges": "-1/-2", "above_valence_band_eV": null, "below_conduction_band_eV": null}, {"charges": "-2/-3", "rests_on": "the carrier's orbital in the distorted cell without it, which avoids self-interaction", "above_valence_band_eV": 1.96, "below_conduction_band_eV": 1.79, "kind": "hole localised at the defect"}], "formation_energy_with_fermi_level_at_valence_band_top_eV": {"-1": null, "-2": 9.61, "-3": 11.58}, "formation_energy_with_fermi_level_in_mid_gap_eV": 5.86, "growth_for_these_energies": {"favours_the_defect": "most", "chemical_potentials_from_elements_at_0_K_eV": {"Na": -2.81, "Ge": -3.25}, "in_equilibrium_with": ["O₂ gas at 1000 K and 1 bar", "solid Na₄Ge₉O₂₀ from the Materials Project"]}, "unpaired_electrons": {"-2": 1, "-3": 0}, "capture_of_a_carrier": {"charge_before": -2, "captures": "electron", "zero_phonon_line_eV": 1.79, "relaxation_energy_eV": 1.15, "mean_phonon_energy_meV": 63, "huang_rhys_factor": 18.3, "classical_barrier_to_nonradiative_capture_eV": 0.09, "emission_peak_if_radiative_eV": null, "emission_width_at_300_K_eV": null}}, "bader_charges": {"method": "Bader's partition of r²SCAN's density in our DFT code, on VASP's structures and spins, in units of e. They are usually much smaller than formal charges.", "by_the_cell's_charge": {"−3": {"guest": 0.85, "atom_that_it_replaces": 2.61, "nearest_neighbours": [{"element": "O", "count": 6, "mean_charge": -1.32, "in_the_perfect_crystal": -1.3}]}}}, "second_code": {"method": "Our DFT code repeated the stable states in r²SCAN as single points on VASP's structures and spins, with its own PAW files and its own energies of the elements. It then searched each for a lower electronic state, with the spin free and the atoms held. The structures, the band edges, any change in a larger supercell and any hydrogen-like estimate are taken from the first calculation, so those aren't checked. For a localised carrier only the closed shell at its structure was repeated, since its energy is taken from that.", "levels_above_valence_band": {"(−2/−3)": {"VASP_eV": 1.96, "dft_eV": 1.9, "difference_as_percent_of_the_gap": -1.6}}, "formation_energy_from_the_elements_in_mid_gap": {"VASP_eV": 6.54, "dft_eV": 6.3, "difference_as_percent": -3.7}, "search_by_charge": {"−3": "It found no state more than 0.05 eV lower."}}}, "HSE06": {"method": {"name": "HSE06 supercell at one k-point, with the atoms relaxed from where r²SCAN left them after a search in PBEsol, and corrected for its size, with r²SCAN's changes of energy in a larger supercell of 234 atoms", "program": "Our DFT code, after the semilocal runs in VASP 6.6.1, with our own scripts for the search, the relaxations and the size correction", "known_error": "As it's run here, against 18 measured levels of s and p elements on a site (13 in Si or Ge), this method was 0.08 eV off on average, or 9% of the gap (36% at worst), and mostly too high, where guessing mid-gap is 32% off. That passed our mark. The tests of the method as it's run here weren't blind: the calculation, and our rules for which values count, were refined after results on those cases had been seen, though nothing was fitted to them. It usually binds a localised hole less deeply than the study in r²SCAN does."}, "values": {"host_band_gap_eV": 3.78, "stable_charges": [0, -1, -2, -3], "further_charges_may_be_stable": true, "transition_levels": [{"charges": "0/-1", "above_valence_band_eV": null, "below_conduction_band_eV": null}, {"charges": "-1/-2", "above_valence_band_eV": 1.18, "below_conduction_band_eV": 2.6}, {"charges": "-2/-3", "above_valence_band_eV": 1.4, "below_conduction_band_eV": 2.37}], "capture_of_a_carrier": {"charge_before": -2, "captures": "electron", "zero_phonon_line_eV": 2.37, "relaxation_energy_eV": 1.43, "mean_phonon_energy_meV": 60, "huang_rhys_factor": 23.7, "classical_barrier_to_nonradiative_capture_eV": 0.16, "emission_peak_if_radiative_eV": 0.95, "emission_width_at_300_K_eV": 0.76}}, "second_code": {"method": "For a random sample, VASP repeated this study in HSE06 with its own PAW files, from the same structures of r²SCAN's, which it relaxed. It shares the host's gap, the step from the supercell's k-point to the valence-band top, the permittivity and r²SCAN's changes in a larger supercell. It tried only the spins that r²SCAN had, and made no search for a lower state.", "levels_above_valence_band": {"(−1/−2)": {"dft_eV": 1.18, "VASP_eV": 1.23, "difference_as_percent_of_the_gap": 1.4}, "(−2/−3)": {"dft_eV": 1.4, "VASP_eV": 1.45, "difference_as_percent_of_the_gap": 1.1}}, "formation_energy_from_the_elements_in_mid_gap": {"dft_eV": 6.36, "VASP_eV": 6.64, "difference_as_percent": 4.5}}}, "DD-RSH-CAM": {"method": {"name": "DD-RSH-CAM supercell at one k-point, with the atoms relaxed from where r²SCAN left them after a search in PBEsol, and corrected for its size, with r²SCAN's changes of energy in a larger supercell of 234 atoms", "program": "Our DFT code, after the semilocal runs in VASP 6.6.1, with our own scripts for the search, the relaxations and the size correction", "known_error": "As it's run here, against 16 measured levels of s and p elements on a site (13 in Si or Ge), this method was 0.10 eV off on average, or 10% of the gap (42% at worst), and mostly too high, where guessing mid-gap is 31% off. That passed our mark. It gave no value for 2 more. The tests of the method as it's run here weren't blind: the calculation, and our rules for which values count, were refined after results on those cases had been seen, though nothing was fitted to them. Localised holes have come out over 1 eV too deep, which for Li in MgO is over 150% of the measured depth."}, "values": {"host_band_gap_eV": 5.19, "stable_charges": [0, -1, -2, -3], "further_charges_may_be_stable": true, "transition_levels": [{"charges": "0/-1", "above_valence_band_eV": null, "below_conduction_band_eV": null}, {"charges": "-1/-2", "above_valence_band_eV": 2.41, "below_conduction_band_eV": 2.79}, {"charges": "-2/-3", "above_valence_band_eV": 2.67, "below_conduction_band_eV": 2.53}], "capture_of_a_carrier": {"charge_before": -2, "captures": "electron", "zero_phonon_line_eV": 2.53, "relaxation_energy_eV": 1.57, "mean_phonon_energy_meV": 60, "huang_rhys_factor": 26.5, "classical_barrier_to_nonradiative_capture_eV": 0.14, "emission_peak_if_radiative_eV": 0.95, "emission_width_at_300_K_eV": 0.8}}, "second_code": {"method": "For a random sample, VASP repeated this study in DD-RSH-CAM with its own PAW files, from the same structures of r²SCAN's, which it relaxed. It shares the host's gap, the step from the supercell's k-point to the valence-band top, the permittivity and r²SCAN's changes in a larger supercell. It tried only the spins that r²SCAN had, and made no search for a lower state.", "levels_above_valence_band": {"(−1/−2)": {"dft_eV": 2.41, "VASP_eV": 2.45, "difference_as_percent_of_the_gap": 0.8}, "(−2/−3)": {"dft_eV": 2.67, "VASP_eV": 2.7, "difference_as_percent_of_the_gap": 0.7}}}}}, "agreement": "The functionals r²SCAN, HSE06 and DD-RSH-CAM agree that this defect can turn negative (an acceptor level), but not on its charges: in r²SCAN it is stable at a charge of −1, −2 and −3; in HSE06 and DD-RSH-CAM at 0, −1, −2 and −3. A level counts here however deep it is, and needn't dope the crystal. In r²SCAN a state at a disputed charge isn't counted, so that difference may not be real. Further charges may be stable in each. Of the levels that can be compared, (−2/−3) differs most: r²SCAN, HSE06 and DD-RSH-CAM put it 52%, 37% and 51% of the way up their gaps, and differ by 15% of the gap. Levels that aren't settled in r²SCAN, HSE06 and DD-RSH-CAM are left out of this comparison, and may differ more. These results aren't independent: the hybrids start from r²SCAN's structures and spins, or from each other's, and try no other charge, and r²SCAN takes HSE06's band edges.", "formation_energy_from_the_elements_in_mid_gap": {"about": "The guest comes from its element at 0 K, and any atom that it replaces returns to its own, so no compound limits their chemical potentials. The Fermi level is in the middle of HSE06's gap, and each method has its own lowest charge there. The elements have r²SCAN's structures and magnetic orders in each method, but for weak moments and moves worth under 0.05 eV, and any change that r²SCAN found in a larger supercell is added in each. Unless it's noted otherwise, the r²SCAN and rev-vdW-DF2 values are VASP's, shifted by our DFT code's difference from it on single points in r²SCAN. The HSE06 value comes from the same code and supercells as its levels, with no dispersion forces. The rev-vdW-DF2 value comes from single points in VASP on r²SCAN's structures and spins, at each charge within 0.5 eV of the lowest in r²SCAN. HSE06's and rev-vdW-DF2's formation energies haven't been checked against measurements. The charge in mid-gap is −2 in r²SCAN, −3 in HSE06. The shift of VASP's values is 0.24 eV downwards.", "r²SCAN": {"program": "VASP, shifted towards our DFT code", "charge": -2, "energy_eV": 6.3}, "HSE06": {"program": "our DFT code", "charge": -3, "energy_eV": 6.36, "by_charge_with_fermi_level_at_valence_band_top_eV": {"−1": 9.44, "−2": 10.62, "−3": 12.02}}, "rev-vdW-DF2": {"no_value": "In r²SCAN the state in mid-gap has a localised carrier that this functional isn't expected to hold, so it wasn't run."}, "agreement": {"on_the_sign": "they agree", "spread_eV": 0.06, "spread_as_percent_of_the_mean_size": 1}}, "explaining_quantities": {"about": "These are for the first supercell, and the charges that came out stable, except those whose energy is only an estimate. Each functional relaxes from the last one's structure, and stops once it's predicted to gain under 8 meV more (16 in r²SCAN, after its first step), so distances may be a few hundredths of an Å off its own minimum, or still the last one's. One k-point can split bonds that should be equal, by as much as 6% for a soft centre in a narrow gap, and so a splitting of that size doesn't show a real distortion. A guest's move off its site may be false too. Orbitals are Kohn–Sham ones at the supercell's one k-point, which misses the band edges, and count from that functional's own valence-band top with no correction for the cell's charge, so they aren't transition levels. The nearest atoms needn't all be bonded.", "host_band_edges_on_r²SCAN's_structure_with_the_mean_potentials_aligned": {"r²SCAN": {"valence_band_top_eV": 0.0, "conduction_band_bottom_eV": 2.48}, "HSE06": {"valence_band_top_eV": -0.94, "conduction_band_bottom_eV": 2.82}}, "host_static_permittivity_in_r²SCAN_principal_values": [10.5, 14.3, 14.3], "r²SCAN": {"moments_and_shares": "within VASP's atomic spheres", "nearest_atoms_of_the_replaced_atom_Å": {"O": [1.88, 1.88, 1.88, 1.88, 1.9, 1.9]}, "by_charge": {"-2": {"nearest_atoms_Å": {"O": [2.03, 2.03, 2.05, 2.05, 2.06, 2.11]}, "guest_off_its_site_Å": 0.02, "largest_move_of_a_host_atom_Å": 0.23, "percent_of_the_trapped_carrier_on_the_guest": 0}, "-3": {"nearest_atoms_Å": {"O": [2.03, 2.03, 2.06, 2.06, 2.06, 2.06]}, "guest_off_its_site_Å": 0.0, "largest_move_of_a_host_atom_Å": 0.19, "the_cell's_moment_μB": 0, "highest_filled_orbital": {"eV": 0.27, "percent_on_the_guest": 0}, "lowest_empty_orbital": {"eV": 3.71, "percent_on_the_guest": 0}}}}, "HSE06": {"moments_and_shares": "Hirshfeld's and Voronoi's, in our DFT code", "nearest_atoms_of_the_replaced_atom_Å": {"O": [1.88, 1.88, 1.88, 1.88, 1.91, 1.91]}, "by_charge": {"-1": {"nearest_atoms_Å": {"O": [2.05, 2.05, 2.07, 2.07, 2.11, 2.11]}, "guest_off_its_site_Å": 0.0, "largest_move_of_a_host_atom_Å": 0.24, "the_cell's_moment_μB": 2, "moment_on_the_guest_μB": 0.01, "highest_filled_orbital": {"eV": -0.02, "percent_on_the_guest": 0}, "lowest_empty_orbital": {"eV": 1.81, "percent_on_the_guest": 0}}, "-2": {"nearest_atoms_Å": {"O": [2.05, 2.05, 2.06, 2.07, 2.08, 2.13]}, "guest_off_its_site_Å": 0.03, "largest_move_of_a_host_atom_Å": 0.23, "the_cell's_moment_μB": 1, "moment_on_the_guest_μB": 0.01, "highest_filled_orbital": {"eV": 0.12, "percent_on_the_guest": 0}, "lowest_empty_orbital": {"eV": 1.86, "percent_on_the_guest": 0}}, "-3": {"nearest_atoms_Å": {"O": [2.06, 2.06, 2.08, 2.08, 2.08, 2.08]}, "guest_off_its_site_Å": 0.0, "largest_move_of_a_host_atom_Å": 0.21, "the_cell's_moment_μB": 0, "highest_filled_orbital": {"eV": 0.18, "percent_on_the_guest": 0}, "lowest_empty_orbital": {"eV": 5.04, "percent_on_the_guest": 0}}}}, "DD-RSH-CAM": {"moments_and_shares": "Hirshfeld's and Voronoi's, in our DFT code", "nearest_atoms_of_the_replaced_atom_Å": {"O": [1.87, 1.87, 1.87, 1.87, 1.92, 1.92]}, "by_charge": {"-1": {"nearest_atoms_Å": {"O": [2.07, 2.07, 2.08, 2.08, 2.11, 2.11]}, "guest_off_its_site_Å": 0.0, "largest_move_of_a_host_atom_Å": 0.24, "the_cell's_moment_μB": 2, "moment_on_the_guest_μB": 0.01, "highest_filled_orbital": {"eV": 0.02, "percent_on_the_guest": 0}, "lowest_empty_orbital": {"eV": 4.22, "percent_on_the_guest": 1}}, "-2": {"nearest_atoms_Å": {"O": [2.06, 2.08, 2.08, 2.08, 2.09, 2.14]}, "guest_off_its_site_Å": 0.04, "largest_move_of_a_host_atom_Å": 0.23, "the_cell's_moment_μB": 1, "moment_on_the_guest_μB": 0.01, "highest_filled_orbital": {"eV": 0.16, "percent_on_the_guest": 0}, "lowest_empty_orbital": {"eV": 4.24, "percent_on_the_guest": 1}}, "-3": {"nearest_atoms_Å": {"O": [2.08, 2.08, 2.09, 2.09, 2.09, 2.09]}, "guest_off_its_site_Å": 0.0, "largest_move_of_a_host_atom_Å": 0.23, "the_cell's_moment_μB": 0, "highest_filled_orbital": {"eV": 0.21, "percent_on_the_guest": 0}, "lowest_empty_orbital": {"eV": 6.58, "percent_on_the_guest": 0}}}}}, "structure": {"host": {"relaxed_in": "r²SCAN", "relaxed_by": "our DFT code", "cell": {"a": 4.412, "c": 2.87}, "sites": [["Ge", "2a", 0, 0, 0], ["O", "4f", 0.3061, 0.3061, 0]], "starting_structure": "a measured one from the Crystallography Open Database"}, "defect_in_r²SCAN": {"supercell_vectors_Å": [[0.0, 8.823, -5.74], [8.823, 0.0, -5.74], [-8.823, 0.0, -5.74]], "the_16_nearest_atoms_from_the_guest_by_charge_Å": {"-2": [["O", 1.46, 1.41, -0.01], ["O", -1.41, -1.46, -0.01], ["O", -0.91, 0.91, 1.59], ["O", -0.91, 0.9, -1.6], ["O", 0.94, -0.93, 1.58], ["O", 0.95, -0.94, -1.64], ["Ge", 0.01, -0.01, 2.81], ["Ge", -0.06, 0.06, -2.9], ["O", -1.35, 3.06, 0.0], ["O", -3.06, 1.34, 0.0], ["O", 1.37, -3.07, -0.02], ["O", 3.08, -1.37, -0.02], ["Ge", -2.16, 2.16, 1.45], ["Ge", -2.17, 2.16, -1.46], ["Ge", 2.22, 2.18, 1.41], ["Ge", 2.19, -2.19, 1.46]], "-3": [["O", 1.44, 1.44, 0.0], ["O", -1.44, -1.44, 0.0], ["O", 0.92, -0.93, 1.6], ["O", 0.92, -0.93, -1.6], ["O", -0.93, 0.92, -1.6], ["O", -0.93, 0.93, 1.6], ["Ge", 0.0, 0.0, -2.82], ["Ge", 0.0, 0.0, 2.82], ["O", 3.08, -1.37, 0.0], ["O", -3.08, 1.37, 0.0], ["O", -1.37, 3.08, 0.0], ["O", 1.37, -3.08, 0.0], ["Ge", 2.17, -2.18, -1.45], ["Ge", -2.18, 2.18, -1.45], ["Ge", 2.17, -2.18, 1.45], ["Ge", -2.18, 2.18, 1.45]]}}}, "notes": {"on all the methods": ["Charges from −1 to −3 were calculated, in a supercell of 96 atoms whose images lie 10.5 Å apart. There, at one mean-value k-point, away from Γ, VASP relaxed 26 defect structures with PBEsol, and then, with r²SCAN, the best at each charge that the defect held. A relaxation stops, often at its first step in the second functional, once it is predicted to gain under 4 meV more in the first or 8 meV in the second (16 after its first step), and that gain is counted. One that runs out of steps may have up to 50 meV left. The size correction (after Kumagai and Oba) uses a static permittivity of 10.5 to 14.3 by axis. Of the structures in PBEsol, 12 began from random distortions, at charges of −1, −2 and −3. Where PBEsol left other forms near the best there, the lowest few were relaxed in r²SCAN too. That stage found no clearly lower state that is counted.", "Only the nearest neighbours are listed, so longer bonds may be left out.", "Every value leaves out spin–orbit coupling, which in r²SCAN hardly changes the host's gap.", "The host was relaxed with its symmetry kept. On a coarser k-mesh that both codes took, VASP's gap with the supercell's PAW files differs from our DFT code's in HSE06 by −0.042 eV (−1.1%), and in DD-RSH-CAM by −0.134 eV (−2.6%). The conduction-band bottom is set by our DFT code's gap, so depths below it from VASP's cells would change by as much against VASP's own.", "DD-RSH-CAM's share of exact exchange comes from the electronic permittivity in r²SCAN, and wasn't made self-consistent. Fitted to the screening in the random-phase approximation on r²SCAN's bands, its inverse range is 1.53 Å⁻¹.", "The search can still miss a lower structure. In 91 settled defects of a random sample, twelve further random starting structures at each charge that they held lowered the least energy at some Fermi level by over 0.1 eV in 11, in r²SCAN's first supercell. The median of those falls was 0.4 eV (17% of the gap), and the largest 1.9 eV. Counting unstable charges too, 27 of 424 states fell by over 0.1 eV. This record's values include no such further random structures.", "To scale any error here, 0.1 eV is 2.7% of this crystal's gap in HSE06. The tests and other runs of ours that the methods' notes cite mostly used earlier builds of the programs."], "on r²SCAN": ["Aligned by the mean electrostatic potential, HSE06's valence-band top lies 0.94 eV below r²SCAN's, and its conduction-band bottom 0.34 eV above r²SCAN's, whose gap is 2.48 eV with the supercell's settings. Unless it is said below, a deep level stays put while those edges move, so its depth changes by that edge's shift.", "With r²SCAN, VASP also relaxed the states that are stable or nearly so in a larger supercell, of 234 atoms whose images lie 13.5 Å apart, and corrected them likewise. That changed their energies by −0.06 eV at −2, −0.04 eV at −2 with the hole trapped and −0.04 eV at −3. The results include those changes, while the structures and the relaxation that follows a capture are the first cell's. Any other charge takes the change of the nearest one that was repeated without a trapped carrier. Counting from the valence-band top, the first cell alone gave (0/−1) not settled; (−1/−2) not settled; (−2/−3) at 1.96 eV.", "The level (−1/−2) isn't given: a further hole may well be held like the one before it, but this method can't show how deeply. At the level (−2/−3) the hole is localised on a single O (one with 2 Ge and 1 Na neighbours). Its energy is taken from the orbital that it empties, in the distorted cell with that orbital filled, since r²SCAN would spread it out, and moves with the valence-band top from r²SCAN to HSE06. It isn't known whether the defect can turn positive.", "At a charge of −3, it has 6 O at 2.03 to 2.06 Å, where Ge had 6 O at 1.88 to 1.91 Å. At a charge of −2 the defect has the localised hole. 80% of its orbital is on one O. The O's 2 bonds to Ge, of 1.78 Å, lengthen by 0.12 Å, and its bond to Na, of 2.06 Å, lengthens by 0.05 Å.", "At a charge of −2 the defect can capture an electron from the conduction-band bottom, which frees 1.79 eV. The atoms then move, by 1.8 amu^½ Å in mass-weighted distance, and give 1.15 eV to phonons, so the emission peaks at 0.64 eV. Of that relaxation, 0.33 eV is the correction for the cell's size, mostly for the ions' polarisation beyond it. The motion and its forces are only those within the cell. By the forces that set off that motion, the phonons' mean energy is 63 meV, and so the Huang–Rhys factor is 18. That makes the band 0.63 eV wide at half its height in the cold, and 0.69 eV at 300 K. The two states' parabolas cross 0.09 eV up, which is the classical barrier to capture without light. Any error in HSE06's gap passes into these energies. Stiff modes rule the phonons' mean energy, so the Huang–Rhys factor is a lower bound. By these energies so much of what the capture frees goes to phonons that it would hardly give light, so its peak and width are only for information. In our tests of an earlier version of this method in GaN, emission peaks were 0.15 to 0.9 eV too low, or 4 to 26% of its gap.", "These further numbers aren't settled. A state at a charge of −1 isn't counted, since this method can't put a further, loosely held hole on the same footing as the trapped first one. If it is counted, then by r²SCAN's own states, at −1, −2 and −3, without the trapped one, (−1/−2) lies 1.31 eV above the valence-band top.", "Whether a charge more positive than −1 is stable isn't known, since that turns on an energy that this method can't give.", "These numbers aren't settled, and are only for information. With the Fermi level at the valence-band top, the formation energy came out at 9.26 eV or less at a charge of 0 and 9.36 eV or less at −1. A bound isn't a run's energy, but that of the next charge with a weakly bound carrier added.", "O₂ is taken as no richer than at 1000 K and 1 bar, and all else is at 0 K.", "The size correction reaches 1.7 eV in the first supercell, so the energy at a charge of −3 is less sure. HSE06 often makes so wide a gap too narrow, by a few tenths of an eV or, in the widest, by over 2 eV, so levels may lie further from one edge or both than is given, and one just inside the true gap may be missed. The edges' error also passes into the formation energies of charged states, and of those with a shallow or localised carrier.", "The chemical potentials rest on energies at 0 K in r²SCAN, by our DFT code, of the elements, the host and any competing phases, each relaxed within its symmetry and searched for lower magnetic states in small cells. Those phases were picked from lists of known and predicted crystals by earlier calculations and learned potentials' estimates, so one may have been missed. Unmeasured cells that seem to be only the host with a little of the guest weren't counted."], "on HSE06": ["Our DFT code then relaxed the perfect cell and four of the defect's structures in HSE06, on the same lattice. The perfect cell's atoms moved by up to 0.01 Å, which gained 0.04 eV, and the defect's structures were given the same moves beforehand. The valence-band top and the gap of 3.78 eV are HSE06's by our DFT code for the crystal's own cell, whose atoms were relaxed likewise, but on a k-mesh and with its symmetry kept. That widened the gap by 0.02 eV.", "At each structure's end our DFT code searched for a lower electronic state, with the net spin free. The atoms were held in that search, so it can miss a state that is lower only once they have moved. For the states that count it found none more than 0.03 eV lower.", "With r²SCAN, VASP also relaxed the states that are stable or nearly so in a larger supercell, of 234 atoms whose images lie 13.5 Å apart, and corrected them likewise. That changed their energies by −0.04 eV at −2 and −0.04 eV at −3. HSE06 wasn't run in that cell, and its energies at those charges are given the same changes. Any other charge takes the change of the nearest one that was repeated without a trapped carrier. Where its own hole is spread and not trapped, that state takes the change of the one without it.", "As the Fermi level rises through the gap, the defect's charge goes from 0 to −1, then −2, then −3. (0/−1) isn't settled: at a charge of 0, a further hole may well be held like the one before it, but this method can't show by how much. (−1/−2) lies 1.18 eV above the valence-band top and 2.60 eV below the conduction-band bottom. (−2/−3) lies 1.40 eV above the valence-band top and 2.37 eV below the conduction-band bottom. It isn't known whether the defect can turn positive.", "Counting from the valence-band top, the study from r²SCAN's energies, in HSE06's gap of 3.76 eV on r²SCAN's structure, has (0/−1) not settled; (−1/−2) not settled; (−2/−3) at 1.96 eV. That study's energy at a charge of −2 isn't plain r²SCAN's, whose self-interaction tends to spread a carrier. The trapped hole's energy is taken from its orbital, as calculated in the same structure without that carrier. Not all of that study's levels are settled.", "At a charge of −3, it has 6 O at 2.08 Å, where Ge had 6 O at 1.87 to 1.92 Å. At a charge of −2, with one unpaired electron and 80% of the atoms' spin on one O, it has 6 O at 2.05 to 2.13 Å, where Ge had 6 O at 1.87 to 1.92 Å. At a charge of −1, with two unpaired electrons and 80% of the atoms' spin on two O, it has 6 O at 2.05 to 2.11 Å, where Ge had 6 O at 1.87 to 1.92 Å.", "The defect's own relaxation in HSE06 gained 0.65 eV at −1, 0.05 eV at −2 and 0.05 eV at −3. With self-interaction taken out, the study in r²SCAN traps a hole 1.96 eV from the valence-band top, at a charge of −2. Methods can differ by half an eV or more on such a carrier, even on one structure.", "At a charge of −2 the defect can capture an electron from the conduction-band bottom, which frees 2.37 eV. The atoms then move, by 2.2 amu^½ Å in mass-weighted distance, and give 1.43 eV to phonons, so the emission peaks at 0.95 eV. Of that relaxation, 0.37 eV is the correction for the cell's size, mostly for the ions' polarisation beyond it. The motion and its forces are only those within the cell. By the forces that set off that motion, the phonons' mean energy is 60 meV, and so the Huang–Rhys factor is 24. That makes the band 0.69 eV wide at half its height in the cold, and 0.76 eV at 300 K. The two states' parabolas cross 0.16 eV up, which is the classical barrier to capture without light. Any error in HSE06's gap passes into these energies. Stiff modes rule the phonons' mean energy, so the Huang–Rhys factor is a lower bound. This hybrid's light, as it's calculated here, wasn't checked against measurement.", "The charge −2 is stable by only 0.11 eV, which is within this method's error, so it may not be stable at all. HSE06 often makes so wide a gap too narrow, by a few tenths of an eV or, in the widest, by over 2 eV, so levels may lie further from one edge or both than is given, and one just inside the true gap may be missed.", "The search can miss holes that are trapped on separate anions, and the hybrid was given a further start for them only where its notes say so, on one choice of atoms. So a state with several holes may lie lower than any here, by some tenths of an eV or more, which would move or add levels on the valence band's side."], "on DD-RSH-CAM": ["Our DFT code then relaxed the perfect cell and four of the defect's structures in DD-RSH-CAM, on the same lattice. The perfect cell's atoms moved by up to 0.01 Å, which gained 0.12 eV, and the defect's structures were given the same moves beforehand. The valence-band top and the gap of 5.19 eV are DD-RSH-CAM's by our DFT code for the crystal's own cell, whose atoms were relaxed likewise, but on a k-mesh and with its symmetry kept. That widened the gap by 0.04 eV. DD-RSH-CAM's share of exact exchange falls from 100% at short range to 25% at long range, which is the inverse of the crystal's electronic permittivity, and is half way between at 0.3 Å.", "At each structure's end our DFT code searched for a lower electronic state, with the net spin free. The atoms were held in that search, so it can miss a state that is lower only once they have moved. For the states that count it found none more than 0.03 eV lower.", "With r²SCAN, VASP also relaxed the states that are stable or nearly so in a larger supercell, of 234 atoms whose images lie 13.5 Å apart, and corrected them likewise. That changed their energies by −0.04 eV at −2 and −0.04 eV at −3. DD-RSH-CAM wasn't run in that cell, and its energies at those charges are given the same changes. Any other charge takes the change of the nearest one that was repeated without a trapped carrier. Where its own hole is spread and not trapped, that state takes the change of the one without it.", "As the Fermi level rises through the gap, the defect's charge goes from 0 to −1, then −2, then −3. (0/−1) isn't settled: at a charge of 0, a further hole may well be held like the one before it, but this method can't show by how much. (−1/−2) lies 2.41 eV above the valence-band top and 2.79 eV below the conduction-band bottom. (−2/−3) lies 2.67 eV above the valence-band top and 2.53 eV below the conduction-band bottom. It isn't known whether the defect can turn positive.", "Counting from the valence-band top, the study from r²SCAN's energies, in HSE06's gap of 3.8 eV, has (0/−1) not settled; (−1/−2) not settled; (−2/−3) at 1.96 eV. That puts (−2/−3) 1.79 eV below HSE06's conduction-band bottom. That study's energy at a charge of −2 isn't plain r²SCAN's, whose self-interaction tends to spread a carrier. The trapped hole's energy is taken from its orbital, as calculated in the same structure without that carrier. Not all of that study's levels are settled.", "At a charge of −3, it has 6 O at 2.09 Å, where Ge had 6 O at 1.87 to 1.92 Å. At a charge of −2, with one unpaired electron and 87% of the atoms' spin on one O, it has 6 O at 2.06 to 2.14 Å, where Ge had 6 O at 1.87 to 1.92 Å. At a charge of −1, with two unpaired electrons and 86% of the atoms' spin on two O, it has 6 O at 2.07 to 2.11 Å, where Ge had 6 O at 1.87 to 1.92 Å.", "The defect's own relaxation in DD-RSH-CAM gained 1.17 eV at −1, 0.12 eV at −2 and 0.11 eV at −3. With self-interaction taken out, the study in r²SCAN traps a hole 1.96 eV from the valence-band top, at a charge of −2. Methods can differ by half an eV or more on such a carrier, even on one structure.", "At a charge of −2 the defect can capture an electron from the conduction-band bottom, which frees 2.53 eV. The atoms then move, by 2.3 amu^½ Å in mass-weighted distance, and give 1.57 eV to phonons, so the emission peaks at 0.95 eV. Of that relaxation, 0.37 eV is the correction for the cell's size, mostly for the ions' polarisation beyond it. The motion and its forces are only those within the cell. By the forces that set off that motion, the phonons' mean energy is 60 meV, and so the Huang–Rhys factor is 26. That makes the band 0.72 eV wide at half its height in the cold, and 0.80 eV at 300 K. The two states' parabolas cross 0.14 eV up, which is the classical barrier to capture without light. Any error in DD-RSH-CAM's gap passes into these energies. Stiff modes rule the phonons' mean energy, so the Huang–Rhys factor is a lower bound. This hybrid's light, as it's calculated here, wasn't checked against measurement.", "In our tests on oxides of Zn, Cd or main-group metals, DD-RSH-CAM's gap was usually wider than the measured one, in nine of them by 0.7 eV on average. So this gap may be too wide, and levels may lie nearer one edge or both than is given.", "The search can miss holes that are trapped on separate anions, and the hybrid was given a further start for them only where its notes say so, on one choice of atoms. So a state with several holes may lie lower than any here, by some tenths of an eV or more, which would move or add levels on the valence band's side."]}, "run_times": ["HSE06 single point, with a search for lower states, in our DFT code, 2 runs (96 atoms): 247 to 423 s each on 8 vCPUs (AMD EPYC, Intel Xeon).", "HSE06 relaxation, with a search for lower states, in our DFT code, 5 runs (96 atoms): 563 to 7,941 s each on 8 vCPUs (Intel Xeon).", "HSE06 band edges of the host in our DFT code (6 atoms): 5 s on 16 vCPUs (AMD EPYC).", "HSE06 relaxation of the host's own cell in our DFT code (6 atoms): 18 s on 8 vCPUs (AMD EPYC).", "HSE06 band edges of the host in our DFT code (6 atoms): 11 s on 8 vCPUs (AMD EPYC).", "DD-RSH-CAM single point, with a search for lower states, in our DFT code, 2 runs (96 atoms): 630 to 715 s each on 8 vCPUs (AMD EPYC).", "DD-RSH-CAM relaxation, with a search for lower states, in our DFT code, 5 runs (96 atoms): 428 to 7,654 s each on 8 vCPUs (AMD EPYC, Intel Xeon).", "DD-RSH-CAM band edges of the host in our DFT code (6 atoms): 8 s on 16 vCPUs (AMD EPYC).", "DD-RSH-CAM relaxation of the host's own cell in our DFT code (6 atoms): 23 s on 8 vCPUs (AMD EPYC).", "DD-RSH-CAM band edges of the host in our DFT code (6 atoms): 26 s on 8 vCPUs (AMD EPYC).", "HSE06 single point of a reference in our DFT code, 2 runs (1 to 2 atoms): 18 to 20 s each on 8 vCPUs (AMD EPYC).", "r²SCAN single point, with a search for lower states, in our DFT code, 3 runs (96 atoms): 153 to 306 s each on 8 vCPUs (Intel Xeon).", "r²SCAN single point of a reference in our DFT code, 2 runs (1 to 2 atoms): 4 s each on 8 vCPUs (AMD EPYC)."]}